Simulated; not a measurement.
{"material": "amorphous Nb₂O₅", "defect": "Sc in place of Nb", "method": "These results are calculated by density functional theory, in the hybrid HSE06 unless a key names another functional. The film is modelled by 6 periodic cells, with no surface, which were chosen from 8 for a low energy and a wide gap. First the learned potential PET-MAD-S 1.6 quenched them from the melt at about 60 K/ps, with springs to keep hot anions from pairing. r²SCAN then aged each by keeping whichever of over 100 local disturbances lowered it, and r²SCAN+rVV10 relaxed it to zero stress. Plain r²SCAN then relaxed its atoms once more. Each site is a random Nb atom of a cell. The film only relaxes about the defect, and isn't melted or annealed with it, so an impurity that was there during growth may be bonded otherwise. Our plane-wave PAW DFT code relaxed each charge at fixed volume and spin, first in r²SCAN (500 eV) from distorted starts and from the neighbouring charges' structures, and then in HSE06 (450 eV) from the best of those, at Γ. Spin–orbit coupling and zero-point motion are left out. Charged cells have Kumagai and Oba's correction, and vertical levels that of Gake et al., both in our own code, with the film's dielectric constants from perturbation theory in r²SCAN, at Γ in one to three of its cells.", "known_error": "In our tests, mostly on vacancies, H and main-group guests in oxides and nitrides, a site's thermodynamic level in HSE06 moved by 0.05 eV in VASP at the same structures (root mean square), by 0.2 in a cell four times as large, and by 0.2 with 60% more starts, which moved a mean of six sites by 0.1. Most hardly moved, and a few by 1 eV or more. Those starts moved HSE06's vertical levels by 0.4 eV, and formation energies in both HSE06 and r²SCAN by 0.2, apart from two sites in Si₃N₄. Where we compared them, HSE06's gaps of such cells lay from about 1.5 eV under measured ones (SiO₂ and AlN) to about 1 over (Nb₂O₅), so whether a level near an edge is in a real film's gap isn't settled.", "check_against_measurements": "In HSE06, eleven vertical levels in amorphous oxides were 0.9 eV from measured absorption, photoemission and detrapping energies (root mean square), which misses our bar of 0.6, though an absorption also has the attraction that these leave out. The error in a change was 1.2 eV, against 2.1 for predicting none. HSE06's thermodynamic levels in two silicate glasses failed against redox potentials in melts: under 80% of pairs were in order, and changes were worse than predicting none. A melt compensates each charge and these cells don't, and the errors follow the defect's charge, by about 1 eV for each unit.", "warnings": ["Some of these results are doubtful; see the notes after them."], "definitions": "A level is the Fermi level at which two relaxed charges are equal in energy, whatever barrier lies between them. A vertical level keeps the atoms of its first charge, and has no attraction between electron and hole. Each method's edges are its own highest filled and lowest empty levels of the same cell with nothing added. They can be tail states, and they and the film's own traps can lie on the miscoordinated atoms that a fast quench leaves. U is the level at which a charge gains an electron less that at which it loses one. It is given only at sites where every carrier is on or beside the defect, and the spin on the Sc changes in both steps with no bond between anions made or broken, so its mean needn't be the difference of the mean levels. A carrier counts as spread if under about half of it lies in a sphere of 15 atoms' volume. So small a cell can't hold a shallow, hydrogen-like state. A state with no unpaired electron is spin-restricted. Each method has its own state of each charge, which is the lowest that it found, except that one with a spread carrier has to be 0.7 eV lower to count, and one with a carrier trapped elsewhere 0.5 eV. Charges that weren't tried can be lower, as the film itself can trap further carriers. A bond is any contact within 0.45 Å of the covalent radii's sum that no third atom bridges at over 80°. Formation energies have the Fermi level at the method's own valence edge, and exchange atoms with hcp Sc and bcc Nb. They leave out what the glass itself gained, where undoing the defect shows a gain. If the Sc held all the change, its formal valence would be the charge plus 5. An atom's spin or share is that in its Voronoi cell.", "charges_tried": ["0", "−1", "−2"], "site": "3 of 6", "place_angstrom": [11.42, 10.81, 0.43], "bonds_of_the_Nb_that_was_there_in_r2scan": "O at 1.81, O at 1.88, O at 1.91, O at 1.91, O at 2.19 Å", "the_host_cells_atoms_by_number_of_bonds_in_r2scan": {"Nb": {"5": 15, "6": 15}, "O": {"1": 1, "2": 58, "3": 16}}, "structure_before_relaxing_made_from_the_r2scan_host": {"lattice_angstrom": [[11.75, 0.633, -0.668], [0.645, 11.845, -0.125], [-0.666, -0.126, 11.288]], "positions_angstrom": {"Nb1": [1.03, 0.92, 2.02], "Nb2": [6.25, 6.37, 5.54], "Nb3": [9.47, 6.59, 7.51], "Nb4": [0.09, 5.66, 10.86], "Nb5": [8.67, 11.7, 2.58], "Nb6": [3.38, 1.25, 7.48], "Nb7": [7.67, 9.99, 5.07], "Nb8": [6.0, 10.78, 8.37], "Nb9": [1.45, 8.86, 9.73], "Nb10": [4.15, 7.57, 7.63], "Nb11": [0.58, 3.43, 3.97], "Nb12": [4.41, 10.89, 3.3], "Nb13": [10.33, 3.9, 0.17], "Nb14": [7.87, 1.0, 9.8], "Nb15": [3.02, 8.23, 1.45], "Nb16": [5.35, 5.57, 0.38], "Nb17": [8.55, 8.78, 1.17], "Nb18": [7.04, 7.08, 9.2], "Nb19": [7.35, 1.25, 6.17], "Nb20": [3.65, 2.7, 1.83], "Nb21": [4.13, 3.24, 5.2], "Nb22": [2.99, 4.23, 8.83], "Nb23": [11.64, 7.61, 2.38], "Nb24": [9.48, 4.25, 5.51], "Nb25": [8.15, 5.89, 2.36], "Nb26": [5.71, 0.15, 0.56], "Nb27": [2.42, 10.56, 6.39], "Nb28": [11.21, 9.23, 5.81], "Nb29": [0.96, 0.78, 9.57], "O30": [3.59, 1.39, 5.61], "O31": [8.13, 5.75, 6.13], "O32": [9.82, 11.8, 10.52], "O33": [11.18, 2.21, 0.68], "O34": [1.4, 8.02, 2.43], "O35": [2.39, 2.18, 9.06], "O36": [2.99, 0.69, 2.69], "O37": [10.12, 4.75, 7.2], "O38": [0.55, 10.19, 6.32], "O39": [8.37, 9.8, 3.23], "O40": [4.38, 6.92, 1.26], "O41": [5.96, 10.76, 4.26], "O42": [0.61, 1.54, 3.81], "O43": [8.98, 5.08, 0.81], "O44": [5.41, 10.92, 1.61], "O45": [3.13, 9.54, 0.25], "O46": [1.53, 0.48, 7.44], "O47": [7.92, 1.45, 7.94], "O48": [4.5, 1.59, 0.55], "O49": [10.93, 4.51, 10.37], "O50": [11.27, 4.06, 4.86], "O51": [7.1, 8.36, 5.47], "O52": [9.52, 9.92, 5.86], "O53": [7.16, 11.25, 6.5], "O54": [5.01, 0.95, 8.31], "O55": [6.58, 4.9, 1.52], "O56": [6.75, 6.25, 3.79], "O57": [10.7, 7.01, 9.0], "O58": [3.63, 3.28, 7.21], "O59": [3.09, 8.11, 9.21], "O60": [2.89, 8.8, 6.75], "O61": [5.62, 6.55, 10.44], "O62": [-0.64, 1.27, 9.3], "O63": [8.01, 10.63, 0.9], "O64": [1.81, 2.95, 2.11], "O65": [8.24, 7.96, 7.9], "O66": [11.47, 8.71, 4.04], "O67": [10.56, 7.38, 6.26], "O68": [1.22, 10.91, 1.94], "O69": [9.6, 7.29, 2.31], "O70": [5.97, 2.27, 5.8], "O71": [6.38, 1.14, 10.79], "O72": [8.73, 2.6, 5.62], "O73": [1.8, 1.0, 0.18], "O74": [5.57, 8.88, 8.31], "O75": [5.22, 10.97, 10.11], "O76": [4.25, 11.04, 7.22], "O77": [11.06, 4.28, 2.01], "O78": [1.36, 7.1, 11.11], "O79": [8.55, 2.7, 10.36], "O80": [10.53, 9.32, 1.21], "O81": [6.77, 1.03, 2.1], "O82": [4.68, 2.9, 3.36], "O83": [1.67, 10.66, 9.24], "O84": [4.66, 7.4, 5.75], "O85": [0.39, 8.4, 8.26], "O86": [2.94, 10.87, 4.67], "O87": [5.23, 4.76, 5.5], "O88": [3.89, 9.15, 2.89], "O89": [11.77, 6.78, 0.6], "O90": [7.25, 7.58, 1.66], "O91": [7.82, 8.21, 10.68], "O92": [10.33, 11.96, 1.94], "O93": [0.59, 5.56, 3.88], "O94": [3.26, 5.87, 7.88], "O95": [4.34, 4.32, 10.01], "O96": [5.9, 6.48, 7.7], "O97": [8.22, 5.74, 9.12], "O98": [8.58, 12.06, 4.48], "O99": [3.9, 4.32, 1.0], "O100": [2.45, 3.8, 4.68], "O101": [8.96, 4.92, 3.73], "O102": [1.45, 4.71, 9.76], "O103": [7.69, 11.03, 9.02], "O104": [-0.15, 9.23, 11.01], "Sc105": [11.42, 10.81, 0.43]}}, "gap_in_hse06_ev": 4.45, "gap_in_r2scan_ev": 3.34, "levels": [{"charges": "0/−1", "above_valence_edge_in_hse06_ev": 2.09, "below_conduction_edge_in_hse06_ev": 2.36, "above_valence_edge_in_r2scan_ev": 1.2, "notes_on_hse06": ["Here the spin changes on the atoms beside the Sc, and hardly on the Sc itself."]}, {"charges": "−1/−2", "above_valence_edge_in_hse06_ev": 1.34, "below_conduction_edge_in_hse06_ev": 3.11, "above_valence_edge_in_r2scan_ev": 0.63, "notes_on_hse06": ["Here the spin changes on the atoms beside the Sc, and hardly on the Sc itself."]}, {"charges": "0/−2", "above_valence_edge_in_hse06_ev": 1.71, "below_conduction_edge_in_hse06_ev": 2.73, "above_valence_edge_in_r2scan_ev": 0.91}], "vertical_levels": [{"from_charge": "−1", "to_charge": "−2", "above_valence_edge_in_hse06_ev": 3.27, "below_conduction_edge_in_hse06_ev": 1.17}], "states_in_hse06": [{"charge": "0", "unpaired_electrons": 0, "carriers": "on or beside the defect", "lowest_of_the_charges_tried_at_fermi_levels": "below 1.71 eV", "formation_energy_in_r2scan_ev": 1.54, "bonds_of_the_added_Sc": "O at 1.99, O at 2.00, O at 2.01, O at 2.08, O at 2.33, O at 2.70 Å", "new_bonds_between_anions": ["O78–O104 at 1.45 Å"], "other_minima": [{"uncorrected_energy_over_this_in_hse06_ev": 0.85, "unpaired_electrons": 2, "carriers": "some trapped elsewhere in the film"}], "unpaired_electrons_tried_in_either_method": [0, 2], "starts": {"HSE06": 3, "r²SCAN": 15}, "largest_force_ev_per_angstrom": 0.026, "relaxed_positions_of_atoms_that_moved_over_0.15_angstrom": {"Nb4": [-0.11, 5.43, 10.85], "Nb9": [1.47, 8.93, 9.58], "Nb13": [10.21, 3.67, 0.19], "Nb14": [8.06, 0.64, 9.77], "Nb15": [2.93, 8.38, 1.49], "O32": [10.06, 11.5, 10.33], "O34": [1.28, 8.14, 2.4], "O40": [4.0, 6.89, 1.07], "O43": [8.85, 4.78, 0.91], "O47": [8.06, 1.25, 7.94], "O49": [10.72, 4.42, 10.32], "O55": [6.44, 5.02, 1.53], "O57": [10.57, 6.9, 9.0], "O68": [1.44, 10.94, 1.95], "O69": [9.62, 7.08, 2.28], "O71": [6.62, 0.83, 10.9], "O74": [5.45, 8.96, 8.24], "O78": [0.9, 7.48, 11.02], "O79": [8.55, 2.47, 10.37], "O80": [10.46, 9.12, 1.29], "O89": [11.9, 6.7, 0.59], "O102": [1.49, 4.89, 9.94], "O104": [-0.03, 8.59, 10.94], "Sc105": [11.49, 10.71, 0.66]}}, {"charge": "−1", "unpaired_electrons": 1, "carriers": "on or beside the defect", "formation_energy_in_r2scan_ev": 2.74, "correction_included_in_hse06_ev": 0.1, "bonds_of_the_added_Sc": "O at 2.00, O at 2.00, O at 2.01, O at 2.10, O at 2.13 Å", "atoms_with_most_spin": [{"atom": "O104", "spin": 0.86, "from_the_added_atom_angstrom": 2.1, "bonds": "Nb at 2.07, Sc at 2.13 Å"}, {"atom": "O78", "spin": 0.11, "from_the_added_atom_angstrom": 4.0, "bonds": "Nb at 1.98, Nb at 2.14, Nb at 2.19 Å"}], "other_minima": [{"uncorrected_energy_over_this_in_hse06_ev": 0.74, "unpaired_electrons": 1}, {"uncorrected_energy_over_this_in_hse06_ev": 1.03, "unpaired_electrons": 1}], "unpaired_electrons_tried_in_either_method": [1], "starts": {"HSE06": 3, "r²SCAN": 11}, "largest_force_ev_per_angstrom": 0.042, "relaxed_positions_of_atoms_that_moved_over_0.15_angstrom": {"Nb14": [8.0, 0.87, 9.79], "O32": [9.97, 11.73, 10.36], "O40": [4.25, 6.9, 1.17], "O68": [1.37, 10.97, 1.99], "O71": [6.55, 0.96, 10.9], "O78": [1.23, 7.21, 11.04], "O80": [10.48, 9.23, 1.32], "O104": [-0.23, 9.09, 10.89], "Sc105": [11.4, 10.87, 0.63]}}, {"charge": "−2", "unpaired_electrons": 0, "lowest_of_the_charges_tried_at_fermi_levels": "above 1.71 eV", "formation_energy_in_r2scan_ev": 3.37, "correction_included_in_hse06_ev": 0.25, "bonds_of_the_added_Sc": "O at 2.00, O at 2.01, O at 2.01, O at 2.03, O at 2.17 Å", "unpaired_electrons_tried_in_either_method": [0, 2], "starts": {"HSE06": 2, "r²SCAN": 9}, "largest_force_ev_per_angstrom": 0.023, "relaxed_positions_of_atoms_that_moved_over_0.15_angstrom": {"Nb9": [1.28, 8.93, 9.73], "O71": [6.47, 1.04, 10.87], "O104": [-0.1, 9.19, 10.85]}}], "notes_on_the_results": {"warnings": ["A later check found that this learned potential's quench tends to leave Nb₂O₅ too open. We haven't tested how that affects the defects."]}}